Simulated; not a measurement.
{"formula": "AgZn2GaSe4", "space_group": "I-42m", "property": "band gap", "method": {"name": "HSE06, without phonons or spin–orbit coupling, but for the values that name the coupling", "program": "dft", "known_error": "In our tests on 80 compounds of Cu or Ag, HSE06 missed the measured gap by 0.35 eV on average, and was usually too narrow."}, "caution": "The crystal's structure or ground state is in some doubt; see the notes after the results.", "structure": {"cell": {"a": 5.824, "c": 11.213}, "sites": [["Ag", "2a", 0, 0, 0], ["Zn", "4d", 0, 0.5, 0.25], ["Ga", "2b", 0, 0, 0.5], ["Se", "8i", 0.2346, 0.2346, 0.3707]], "relaxed_in": "r²SCAN", "starting_structure": "a calculated one from the Materials Project"}, "values": {"band_gap_eV": 1.84, "gap_type": "direct", "valence_top_at": "Γ", "conduction_bottom_at": "Γ", "least_direct_gap_eV": 1.84, "band_gap_with_spin_orbit_eV": 1.76}, "ground_state": {"method": "r²SCAN", "program": "dft", "energy_above_hull_meV_per_atom": 9, "band_gap_eV": 1.27, "magnetic_order": "none"}, "notes_on_the_results": {"notes": ["The gap with spin–orbit coupling is HSE06's, less the 0.08 eV that the coupling takes from the gap in r²SCAN on this structure.", "The remaining notes are on the crystal's structure and ground state.", "Learned potentials relaxed some other structures of this formula and put them higher, and DFT didn't calculate them, so one may still be lower."]}, "run_times": {"this_property": ["HSE06 single point (8 atoms, 75 k-points): 20 s on 16 vCPUs (AMD EPYC).", "r²SCAN+SOC single point with band energies (8 atoms, 75 k-points, with a search for the band edges): 1.8 min on 16 vCPUs (Intel Xeon).", "Together these used 35 vCPU-minutes.", "Of these, the runs added for a study of the band edges with spin–orbit coupling used 29 vCPU-minutes."]}}